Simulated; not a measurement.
{"formula": "CaAgRuF6", "space_group": "P4_2nm", "property": "effective masses", "method": {"name": "r²SCAN without spin–orbit coupling or phonons, as the bare bands' conductivity masses, averaged over each edge's carriers at 300 K", "program": "The DFT code and BoltzTraP2 26.3.1"}, "notes": ["A carrier's mass is the harmonic mean over directions.", "The distance to the next band is the least at one k-point, among the states within 0.1 eV of the edge.", "A density-of-states mass is that of one band with both spins which would hold as many carriers.", "Spin–orbit coupling splits a degenerate valence top, and can make the holes' density-of-states mass lighter.", "The moments are held in their order, which a real crystal may have lost at 300 K. Another order, even of nearly the same energy, can halve or double a heavy mass.", "Values are capped at 50 mₑ. A heavier mass is only rough, and the interpolation's noise can make it far too light.", "The remaining notes are on the crystal's structure and ground state.", "r²SCAN can choose the wrong magnetic order, or give one to a crystal that really has none."], "caution": "Some of these results are doubtful; see the notes after them.", "values": {"electron_mass_mₑ": "over 50", "electron_masses_by_direction_mₑ": {"in the ab plane": "over 50", "along c": "over 50"}, "electron_density_of_states_mass_mₑ": 30, "effective_density_of_conduction_states_at_300_K_per_cm3": 4.1e+21, "conduction_bottom_at": "Γ", "distance_to_the_next_conduction_band_of_its_spin_eV": 0.0, "distance_to_the_conduction_bottom_of_the_other_spin_eV": 1.22, "hole_mass_mₑ": 18, "hole_masses_by_direction_mₑ": {"in the ab plane": 12, "along c": "over 50"}, "hole_density_of_states_mass_mₑ": 13, "effective_density_of_valence_states_at_300_K_per_cm3": 1.2e+21, "valence_top_at": "Z", "distance_to_the_next_valence_band_of_its_spin_eV": 0.0, "distance_to_the_valence_top_of_the_other_spin_eV": 0.4}, "structure": {"cell": {"a": 5.111, "c": 10.389}, "sites": [["Ag", "2a", 0, 0, 0], ["Ca", "2a", 0, 0, 0.3299], ["Ru", "2a", 0, 0, 0.6651], ["F", "4c", 0.1764, 0.1764, 0.5142], ["F", "4c", 0.1905, 0.1905, 0.8071], ["F", "4c", 0.2252, 0.2252, 0.1734]], "relaxed_in": "r²SCAN", "starting_structure": "a calculated one from the Alexandria database"}, "ground_state": {"method": "r²SCAN", "program": "dft", "energy_above_hull_meV_per_atom": 70, "magnetic_order": "ferromagnetic", "kind_of_order_is_decided_in_this_method": false}, "notes_on_the_results": {"notes": ["Electrons, whose edge lies at Γ: 200 mₑ in the ab plane and 130 along c, with a harmonic mean of 170. Their density-of-states mass, that of one band with both spins which would hold as many carriers as all their valleys do, is 30.1 mₑ. At the edge's own wavevector, the next band of its spin lies 0.05 eV higher. Among the states within 0.1 eV of the edge, that vertical distance falls to zero. The other spin's edge lies about 1.22 eV higher.", "The valence band comes within 0.02 eV of its top at Γ too.", "Holes, whose edge lies at Z: 12.5 mₑ in the ab plane and 230 along c, with a harmonic mean of 18.3. Their band comes within 0.02 eV of that edge at Γ, where the gap counts as direct. Their density-of-states mass, that of one band with both spins which would hold as many carriers as all their valleys do, is 13.1 mₑ. Two bands of one spin meet at the edge, to within 5 meV. The other spin's edge lies about 0.40 eV lower.", "The gap of these bands, 0.83 eV, is well under HSE06's, 2.70, so their edges may be other states than the real ones, or have other shapes.", "The remaining notes are on the crystal's structure and ground state.", "The magnetic order is undecided, since the lowest states are too close to rank with confidence.", "Without a U, the gap in r²SCAN of a compound with moments on an open d shell can be several times too narrow.", "The ground state leaves out spin–orbit coupling, which is strong on Ru, and can change or remove the moments, and with them the order and any gap."], "on_the_method": {"known_error": "We have no test on magnets or on bands as narrow as its electrons' and holes', whose masses depend strongly on the functional, and whose real carriers often hop as small polarons."}}, "run_times": {"this_property": ["r²SCAN single point with band energies, 6 runs (18 atoms, 150 k-points, spin-polarised): from 17 s (bands at 13 k-points) to 2.0 min (bands at 320 k-points) on 16 vCPUs (AMD EPYC), summing to 5.3 min.", "BoltzTraP2, band interpolation and Boltzmann transport (18 atoms, 9 bands, 142 irreducible k-points): 5 s on 4 vCPUs (Intel Xeon).", "Together these used 86 vCPU-minutes."]}}